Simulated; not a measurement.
{"formula": "Rb2NaUSe4", "space_group": "P2/m", "property": "Bader charges", "method": {"name": "r²SCAN+rVV10, with Bader's analysis of the density", "program": "our DFT code", "known_error": "In our tests on over 100 crystals, our DFT code's and VASP's mean charges of an element differed by 0.01 e in the median, and by about 0.3 e at most, in perchlorates, where our DFT code's match a calculation with all the electrons."}, "notes": ["A Bader charge is not an oxidation state: in a salt it's usually smaller, and in an alloy it also counts how the atoms share the space.", "Our own script averages the atoms' charges, and gives any maximum of the density on a bond between two like atoms of a non-metal or metalloid to those atoms.", "The values leave out spin–orbit coupling.", "The remaining notes are on the crystal's structure and ground state.", "A partly filled 5f shell has several states in r²SCAN, and a calculation can end in one that is up to 0.1 eV per atom above the lowest, with another gap and another ranking of the magnetic orders.", "The ground state's moments on uranium are the spins alone, without the orbital moments that spin–orbit coupling brings. The real moments on uranium, and their order, may be quite different, or they may vanish.", "r²SCAN puts the filled 5f levels of uranium too high and the empty ones too low, so the real gap may be much wider than r²SCAN's.", "With spin–orbit coupling a gap in r²SCAN+rVV10 is usually too narrow, so it needn't be nearer the real one than the gap without.", "r²SCAN+rVV10 can choose the wrong magnetic order, or give one to a crystal that really has none."], "structure": {"cell": {"a": 7.338, "b": 4.305, "c": 8.144, "beta": 107.28}, "sites": [["Rb", "1a", 0, 0, 0], ["Rb", "1e", 0.5, 0.5, 0], ["Na", "1f", 0, 0.5, 0.5], ["U", "1g", 0.5, 0, 0.5], ["Se", "2m", 0.2646, 0, 0.6952], ["Se", "2n", 0.287, 0.5, 0.3072]], "relaxed_in": "r²SCAN+rVV10", "starting_structure": "a calculated one from the Alexandria database"}, "values": {"mean_charges_e": {"Rb": 0.79, "Na": 0.86, "U": 2.02, "Se": -1.11}, "mean_basin_volumes_Å3": {"Rb": 28.8, "Na": 9.6, "U": 20.2, "Se": 39.5}}, "ground_state": {"method": "r²SCAN+rVV10", "program": "our DFT code", "energy_above_hull_meV_per_atom": 16, "magnetic_order": "antiferromagnetic"}, "run_times": {"this_property": ["Our DFT code, r²SCAN+rVV10 single point with Bader charges (16 atoms, 84 k-points, spin-polarised): 60 s on 16 vCPUs (Intel Xeon)."]}}